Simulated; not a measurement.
{"material": "amorphous La₇₉Zr₂₁ oxide", "nominal_atomic_percent": {"La": 30.33, "O": 61.61, "Zr": 8.06}, "how_its_cells_were_made": "The learned potential PET-MAD-S 1.6 cooled 6 melts of about 99 atoms (starting temperature 3900 to 4400 K) at 86 to 260 K/ps, with its pressure corrected to DFT's, to 45% of their starting temperature, and then to 300 K in a few ps. VASP, in r²SCAN+rVV10 without spin, then relaxed each glass's atoms and volume at 0 K. Springs kept the hot anions from pairing. So fast a quench leaves more disorder than a real glass has, and the composition may really crystallise or unmix.", "cell": "Number 1 of 6. One cell's values scatter about the glass's.", "atoms_in_the_cell": {"La": 30, "O": 61, "Zr": 8}, "structure": {"method": "A learned potential's quench, last relaxed in r²SCAN+rVV10 by our DFT code.", "cubic_cell_side_angstrom": 11.79, "positions_angstrom": {"La": [[1.08, 9.95, 4.89], [9.74, 1.4, 3.85], [6.95, 5.13, 11.19], [3.97, 2.17, 7.21], [4.12, 7.83, 5.41], [6.84, 10.8, 4.54], [0.26, 4.74, 5.95], [9.93, 9.87, 2.08], [9.17, 5.2, 2.34], [0.79, 1.35, 6.0], [4.0, 1.22, 3.94], [3.27, 8.5, 10.75], [5.74, 10.71, 0.95], [6.54, 4.36, 4.88], [4.46, 1.74, 10.54], [4.31, 4.65, 2.02], [10.43, 2.43, 0.33], [1.49, 0.26, 1.29], [6.27, 9.22, 8.15], [9.69, 7.52, 4.91], [1.78, 4.41, 10.89], [0.32, 0.84, 9.47], [6.47, 7.38, 2.61], [6.95, 2.3, 1.66], [0.93, 7.62, 7.93], [9.88, 10.55, 6.83], [0.68, 7.04, 2.09], [8.39, 11.67, 10.42], [1.11, 3.44, 2.95], [3.97, 5.51, 8.1]], "O": [[8.78, 6.6, 0.18], [10.52, 7.66, 9.31], [6.73, 5.21, 1.76], [11.63, 1.68, 2.23], [4.92, 9.19, 3.01], [11.65, 2.81, 7.68], [2.37, 2.82, 5.03], [5.17, 3.61, 0.03], [4.15, 9.92, 8.99], [6.79, 9.97, 10.58], [2.51, 6.55, 9.72], [2.6, 11.17, 3.32], [2.78, 7.81, 1.08], [0.59, 9.66, 2.29], [10.15, 5.63, 7.09], [11.1, 4.93, 0.81], [7.8, 11.39, 8.15], [5.63, 9.58, 5.91], [0.6, 11.28, 7.45], [3.39, 10.5, 0.59], [5.14, 7.3, 7.47], [8.36, 3.25, 3.44], [8.96, 5.17, 9.57], [5.81, 1.25, 5.83], [10.14, 7.63, 2.6], [11.29, 2.86, 4.74], [2.27, 8.15, 3.87], [3.39, 3.52, 9.32], [5.79, 1.66, 8.64], [9.43, 9.56, 11.48], [5.95, 7.4, 0.16], [1.02, 2.19, 11.3], [9.89, 1.99, 9.81], [2.13, 6.01, 6.74], [4.97, 6.08, 3.93], [11.7, 7.63, 11.59], [2.99, 0.11, 6.24], [11.36, 8.62, 6.19], [8.91, 9.68, 4.26], [11.61, 5.6, 3.9], [11.19, 11.61, 4.91], [8.46, 0.43, 5.69], [5.34, 3.12, 3.35], [7.46, 7.43, 9.52], [11.5, 4.72, 9.81], [8.44, 2.99, 7.39], [8.49, 3.67, 0.39], [2.07, 5.0, 1.43], [2.39, 9.03, 6.72], [2.86, 2.11, 2.09], [9.0, 0.79, 1.45], [11.73, 11.22, 11.46], [2.69, 0.72, 8.99], [5.97, 0.31, 2.78], [7.93, 6.21, 4.19], [7.53, 9.27, 1.54], [6.38, 0.83, 11.59], [8.54, 8.38, 7.04], [1.36, 9.44, 9.5], [10.36, 10.71, 9.18], [5.14, 4.08, 6.68]], "Zr": [[9.97, 3.61, 8.56], [7.68, 8.36, 11.39], [11.27, 9.49, 10.53], [10.53, 6.08, 11.02], [2.64, 10.72, 7.91], [7.28, 1.34, 7.2], [9.01, 6.91, 8.29], [3.02, 9.33, 2.36]]}}, "density": {"method": "The volume that VASP's r²SCAN+rVV10 gave after the learned potential's quench.", "known_error": "It was 4% from the measured density (root mean square) in 45 oxide glasses and dense films.", "g_per_cm3": 5.95}, "thermal_conductivity": {"method": "Calculated by the harmonic theory of Allen and Feldman, in r²SCAN+rVV10 without spin, by our plane-wave PAW DFT code. That relaxed the cell's atoms again at its volume, to 0.003 eV/Å, and found its force constants by perturbation theory, at 500 eV and Γ. They were interpolated to 4×4×4 wavevectors, with the long-ranged forces of the Born charges. A mode's diffusivity sums its couplings to the others by the heat flux, and we gave that sum's delta function a Gaussian's standard deviation of 0.86 meV, which is four spacings of the lower half of the modes. The modes have Bose–Einstein statistics, and the structure is frozen at every temperature. Anharmonicity, the long free paths of sound waves, any electrons' heat and a film's interfaces are left out.", "known_error": "It usually reads low, and it failed its check on films. For about 55 bulk oxide glasses at room temperature, it gave a median 0.8 of the measured value, and 0.65 to 1.1 for eight in ten. About a quarter of those were measured as diffusivities, which we multiplied by our own heat capacities. For 19 oxide and nitride films the median was 0.8 too, but that range was 0.5 to 1.6, and it predicted the changes between one laboratory's films no better than assuming none. In–Zn and In–Ga–Zn oxides read 0.45 to 0.75, and no oxide of Hf or Zr could be checked. Other temperatures are nearly unchecked, and the cold values can be much lower still, as Si₃N₄'s was at 100 K.", "at_300_k_w_per_m_k": 0.714, "along_x_y_and_z_at_300_k_w_per_m_k": [0.684, 0.753, 0.706], "by_temperature_w_per_m_k": {"100 K": 0.415, "150 K": 0.543, "200 K": 0.626, "250 K": 0.679, "300 K": 0.714, "400 K": 0.755, "500 K": 0.776, "600 K": 0.789}}, "dielectric_response": {"method": "Perturbation theory in r²SCAN+rVV10 by our DFT code, on a shifted 2×2×2 mesh, with the ions' part from the harmonic modes at Γ. One soft mode can dominate that part in a cell.", "known_error": "These weren't themselves checked against measurements. In 356 oxide cells both constants were a median 2% above those of a method in VASP, whose static constant erred by about 25% against measured oxides. That one was 1.6 to 1.8 times too high for five of nine films with much La or Zr, and only 0.4 to 0.6 of the four highest measured constants, those of Nb₂O₅, SrTa₂O₆, LaLuO₃ and a bismuth borate.", "electronic_dielectric_constant": 4.26, "static_dielectric_constant": 24.7, "mean_born_charges_e": {"La": 4.07, "O": -2.64, "Zr": 4.85}}, "notes_on_the_results": {"remarks": ["1 of the 6 melts showed Bragg peaks at first, and ended amorphous only when cooled again, faster."]}, "run_times": ["r²SCAN+rVV10 relaxation, perturbation theory with a field and Allen–Feldman sums in our DFT code (99 atoms): 982 s on 16 vCPUs (AMD EPYC)."]}